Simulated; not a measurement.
{"formula": "SrGa12O19", "space_group": "P6_3/mmc", "property": "shifts of the vibrations at Γ with pressure", "method": {"name": "harmonic modes at Γ, from force constants by perturbation theory in r²SCAN, in cells with 2% less and more volume, with the shape and atoms relaxed", "program": "The DFT code, with our own scripts for the modes and their slopes", "known_error": "In our tests on 14 insulators without moments, half of 62 measured slopes, all under 10 cm⁻¹ per GPa, were met within 0.4, and nine in ten within 1.1."}, "notes": ["A Grüneisen parameter is −d ln ν/d ln V, and a slope is that times the frequency over the bulk modulus, both at zero pressure and 0 K.", "A line whose frequency is imaginary or zero is given no shift.", "Under 50 cm⁻¹ neither a Grüneisen parameter nor a slope counts as a value, since a small error in the forces can change them much.", "In our tests, two codes' Grüneisen parameters differed by up to 0.15 for lines above 170 cm⁻¹, and mostly by up to 0.4 for those from 90 to 150, and none under 90 was compared. For a line near 90 cm⁻¹ that pressure softens fast, they were −5.9 and −4.4.", "Polar modes are taken at their transverse frequencies.", "A negative frequency is an imaginary one.", "The remaining notes are on the crystal's structure and ground state.", "The gap in r²SCAN is typically 20 to 30% too narrow, by our tests."], "caution": "Some of these results are doubtful; see the notes after them.", "values": {"highest_mode_slope_cm-1_per_GPa": 5.9, "highest_mode_gruneisen_parameter": 1.5, "least_gruneisen_parameter_of_modes_from_50_cm-1": -0.4, "modes": [{"frequency_cm-1": -44, "symmetry": "A2u", "allowed_in": "infrared", "gruneisen_parameter": null, "slope_cm-1_per_GPa": null, "kinetic_energy_and_motion": "Ga 89%"}, {"frequency_cm-1": 13, "symmetry": "B1g", "allowed_in": "neither Raman nor infrared", "gruneisen_parameter": null, "slope_cm-1_per_GPa": null, "kinetic_energy_and_motion": "Ga 84%"}, {"frequency_cm-1": 45, "symmetry": "E2u", "allowed_in": "neither Raman nor infrared", "gruneisen_parameter": null, "slope_cm-1_per_GPa": null, "kinetic_energy_and_motion": "Ga 74%, O 26%"}, {"frequency_cm-1": 53, "symmetry": "E2g", "allowed_in": "Raman", "gruneisen_parameter": 1.2, "slope_cm-1_per_GPa": 0.3, "kinetic_energy_and_motion": "Ga 58%, Sr 25%, O 17%"}, {"frequency_cm-1": 83, "symmetry": "E1u", "allowed_in": "infrared", "gruneisen_parameter": 3.4, "slope_cm-1_per_GPa": 1.4, "kinetic_energy_and_motion": "Sr 83%"}, {"frequency_cm-1": 84, "symmetry": "E1g", "allowed_in": "Raman", "gruneisen_parameter": 1.5, "slope_cm-1_per_GPa": 0.7, "kinetic_energy_and_motion": "Ga 77%, O 23%"}, {"frequency_cm-1": 89, "symmetry": "E2g", "allowed_in": "Raman", "gruneisen_parameter": 3.3, "slope_cm-1_per_GPa": 1.5, "kinetic_energy_and_motion": "Sr 68%, Ga 21%"}, {"frequency_cm-1": 93, "symmetry": "B2u", "allowed_in": "neither Raman nor infrared", "gruneisen_parameter": 2.6, "slope_cm-1_per_GPa": 1.2, "kinetic_energy_and_motion": "Ga 75%, O 25%"}, {"frequency_cm-1": 98, "symmetry": "A2g", "allowed_in": "neither Raman nor infrared", "gruneisen_parameter": -0.1, "slope_cm-1_per_GPa": -0.1, "kinetic_energy_and_motion": "Ga 56%, O 44%"}, {"frequency_cm-1": 99, "symmetry": "B1u", "allowed_in": "neither Raman nor infrared", "gruneisen_parameter": -0.4, "slope_cm-1_per_GPa": -0.2, "kinetic_energy_and_motion": "Ga 56%, O 44%"}, {"frequency_cm-1": 110, "symmetry": "B1g", "allowed_in": "neither Raman nor infrared", "gruneisen_parameter": 2.0, "slope_cm-1_per_GPa": 1.1, "kinetic_energy_and_motion": "Sr 54%, Ga 31%"}, {"frequency_cm-1": 117, "symmetry": "E1u", "allowed_in": "infrared", "gruneisen_parameter": 1.3, "slope_cm-1_per_GPa": 0.8, "kinetic_energy_and_motion": "Ga 78%, O 20%"}, {"frequency_cm-1": 122, "symmetry": "A2u", "allowed_in": "infrared", "gruneisen_parameter": 4.6, "slope_cm-1_per_GPa": 2.9, "kinetic_energy_and_motion": "Sr 83%"}, {"frequency_cm-1": 124, "symmetry": "B2g", "allowed_in": "neither Raman nor infrared", "gruneisen_parameter": 1.7, "slope_cm-1_per_GPa": 1.1, "kinetic_energy_and_motion": "Ga 90%"}, {"frequency_cm-1": 125, "symmetry": "A1u", "allowed_in": "neither Raman nor infrared", "gruneisen_parameter": 1.4, "slope_cm-1_per_GPa": 0.9, "kinetic_energy_and_motion": "Ga 90%"}, {"frequency_cm-1": 128, "symmetry": "E2u", "allowed_in": "neither Raman nor infrared", "gruneisen_parameter": 1.1, "slope_cm-1_per_GPa": 0.8, "kinetic_energy_and_motion": "Ga 89%"}, {"frequency_cm-1": 145, "symmetry": "B1g", "allowed_in": "neither Raman nor infrared", "gruneisen_parameter": 3.0, "slope_cm-1_per_GPa": 2.2, "kinetic_energy_and_motion": "Ga 67%, Sr 25%"}, {"frequency_cm-1": 154, "symmetry": "E2g", "allowed_in": "Raman", "gruneisen_parameter": 1.5, "slope_cm-1_per_GPa": 1.2, "kinetic_energy_and_motion": "Ga 66%, O 33%"}, {"frequency_cm-1": 158, "symmetry": "E2u", "allowed_in": "neither Raman nor infrared", "gruneisen_parameter": 0.9, "slope_cm-1_per_GPa": 0.7, "kinetic_energy_and_motion": "Ga 86%"}, {"frequency_cm-1": 162, "symmetry": "E1u", "allowed_in": "infrared", "gruneisen_parameter": 1.1, "slope_cm-1_per_GPa": 0.9, "kinetic_energy_and_motion": "Ga 82%, O 16%"}, {"frequency_cm-1": 162, "symmetry": "A2g", "allowed_in": "neither Raman nor infrared", "gruneisen_parameter": 0.9, "slope_cm-1_per_GPa": 0.7, "kinetic_energy_and_motion": "O 66%, Ga 34%"}, {"frequency_cm-1": 162, "symmetry": "B1u", "allowed_in": "neither Raman nor infrared", "gruneisen_parameter": 0.9, "slope_cm-1_per_GPa": 0.7, "kinetic_energy_and_motion": "O 66%, Ga 34%"}, {"frequency_cm-1": 162, "symmetry": "E1g", "allowed_in": "Raman", "gruneisen_parameter": 0.8, "slope_cm-1_per_GPa": 0.7, "kinetic_energy_and_motion": "Ga 92%"}, {"frequency_cm-1": 164, "symmetry": "E1u", "allowed_in": "infrared", "gruneisen_parameter": 1.3, "slope_cm-1_per_GPa": 1.1, "kinetic_energy_and_motion": "Ga 78%, O 22%"}, {"frequency_cm-1": 166, "symmetry": "E2g", "allowed_in": "Raman", "gruneisen_parameter": 1.1, "slope_cm-1_per_GPa": 0.9, "kinetic_energy_and_motion": "Ga 91%"}, {"frequency_cm-1": 181, "symmetry": "E2u", "allowed_in": "neither Raman nor infrared", "gruneisen_parameter": 1.12, "slope_cm-1_per_GPa": 1.0, "kinetic_energy_and_motion": "Ga 92%"}, {"frequency_cm-1": 181, "symmetry": "E1g", "allowed_in": "Raman", "gruneisen_parameter": 1.3, "slope_cm-1_per_GPa": 1.2, "kinetic_energy_and_motion": "Ga 92%"}, {"frequency_cm-1": 184, "symmetry": "A1g", "allowed_in": "Raman", "gruneisen_parameter": 1.07, "slope_cm-1_per_GPa": 1.0, "kinetic_energy_and_motion": "Ga 83%, O 17%"}, {"frequency_cm-1": 195, "symmetry": "A2u", "allowed_in": "infrared", "gruneisen_parameter": 1.38, "slope_cm-1_per_GPa": 1.4, "kinetic_energy_and_motion": "Ga 86%"}, {"frequency_cm-1": 200, "symmetry": "B1g", "allowed_in": "neither Raman nor infrared", "gruneisen_parameter": 0.8, "slope_cm-1_per_GPa": 0.8, "kinetic_energy_and_motion": "Ga 90%"}, {"frequency_cm-1": 206, "symmetry": "E2g", "allowed_in": "Raman", "gruneisen_parameter": 0.79, "slope_cm-1_per_GPa": 0.8, "kinetic_energy_and_motion": "Ga 85%"}, {"frequency_cm-1": 207, "symmetry": "A1g", "allowed_in": "Raman", "gruneisen_parameter": 1.4, "slope_cm-1_per_GPa": 1.5, "kinetic_energy_and_motion": "Ga 82%, O 18%"}, {"frequency_cm-1": 207, "symmetry": "B2u", "allowed_in": "neither Raman nor infrared", "gruneisen_parameter": 0.67, "slope_cm-1_per_GPa": 0.7, "kinetic_energy_and_motion": "Ga 90%"}, {"frequency_cm-1": 207, "symmetry": "A2u", "allowed_in": "infrared", "gruneisen_parameter": 0.56, "slope_cm-1_per_GPa": 0.6, "kinetic_energy_and_motion": "Ga 85%"}, {"frequency_cm-1": 209, "symmetry": "E1g", "allowed_in": "Raman", "gruneisen_parameter": 0.59, "slope_cm-1_per_GPa": 0.6, "kinetic_energy_and_motion": "Ga 83%, O 17%"}, {"frequency_cm-1": 217, "symmetry": "E1u", "allowed_in": "infrared", "gruneisen_parameter": 1.2, "slope_cm-1_per_GPa": 1.3, "kinetic_energy_and_motion": "Ga 62%, O 38%"}, {"frequency_cm-1": 217, "symmetry": "E2g", "allowed_in": "Raman", "gruneisen_parameter": 0.49, "slope_cm-1_per_GPa": 0.5, "kinetic_energy_and_motion": "O 66%, Ga 33%"}, {"frequency_cm-1": 234, "symmetry": "E1u", "allowed_in": "infrared", "gruneisen_parameter": 0.74, "slope_cm-1_per_GPa": 0.9, "kinetic_energy_and_motion": "Ga 60%, O 38%"}, {"frequency_cm-1": 240, "symmetry": "E2u", "allowed_in": "neither Raman nor infrared", "gruneisen_parameter": 0.95, "slope_cm-1_per_GPa": 1.2, "kinetic_energy_and_motion": "Ga 72%, O 28%"}, {"frequency_cm-1": 250, "symmetry": "E1g", "allowed_in": "Raman", "gruneisen_parameter": 1.01, "slope_cm-1_per_GPa": 1.3, "kinetic_energy_and_motion": "O 77%, Ga 23%"}, {"frequency_cm-1": 251, "symmetry": "B1g", "allowed_in": "neither Raman nor infrared", "gruneisen_parameter": 1.27, "slope_cm-1_per_GPa": 1.6, "kinetic_energy_and_motion": "Ga 78%, O 18%"}, {"frequency_cm-1": 255, "symmetry": "E2g", "allowed_in": "Raman", "gruneisen_parameter": 1.43, "slope_cm-1_per_GPa": 1.9, "kinetic_energy_and_motion": "Ga 68%, O 31%"}, {"frequency_cm-1": 279, "symmetry": "E2u", "allowed_in": "neither Raman nor infrared", "gruneisen_parameter": 1.23, "slope_cm-1_per_GPa": 1.8, "kinetic_energy_and_motion": "O 64%, Ga 36%"}, {"frequency_cm-1": 288, "symmetry": "B2g", "allowed_in": "neither Raman nor infrared", "gruneisen_parameter": 1.49, "slope_cm-1_per_GPa": 2.2, "kinetic_energy_and_motion": "O 99%"}, {"frequency_cm-1": 288, "symmetry": "A2g", "allowed_in": "neither Raman nor infrared", "gruneisen_parameter": 1.49, "slope_cm-1_per_GPa": 2.2, "kinetic_energy_and_motion": "O 99%"}, {"frequency_cm-1": 289, "symmetry": "B2u", "allowed_in": "neither Raman nor infrared", "gruneisen_parameter": 1.58, "slope_cm-1_per_GPa": 2.3, "kinetic_energy_and_motion": "Ga 89%"}, {"frequency_cm-1": 290, "symmetry": "E2g", "allowed_in": "Raman", "gruneisen_parameter": 1.25, "slope_cm-1_per_GPa": 1.9, "kinetic_energy_and_motion": "O 94%; stretches Ga–O"}, {"frequency_cm-1": 290, "symmetry": "E1g", "allowed_in": "Raman", "gruneisen_parameter": 1.26, "slope_cm-1_per_GPa": 1.9, "kinetic_energy_and_motion": "O 88%; stretches Ga–O"}, {"frequency_cm-1": 292, "symmetry": "E1u", "allowed_in": "infrared", "gruneisen_parameter": 1.06, "slope_cm-1_per_GPa": 1.6, "kinetic_energy_and_motion": "Ga 73%, O 26%"}, {"frequency_cm-1": 295, "symmetry": "E1u", "allowed_in": "infrared", "gruneisen_parameter": 1.11, "slope_cm-1_per_GPa": 1.7, "kinetic_energy_and_motion": "O 87%"}, {"frequency_cm-1": 301, "symmetry": "E2u", "allowed_in": "neither Raman nor infrared", "gruneisen_parameter": 1.0, "slope_cm-1_per_GPa": 1.5, "kinetic_energy_and_motion": "O 85%, Ga 15%"}, {"frequency_cm-1": 303, "symmetry": "A1g", "allowed_in": "Raman", "gruneisen_parameter": 1.43, "slope_cm-1_per_GPa": 2.2, "kinetic_energy_and_motion": "Ga 89%"}, {"frequency_cm-1": 303, "symmetry": "A2u", "allowed_in": "infrared", "gruneisen_parameter": 1.25, "slope_cm-1_per_GPa": 1.9, "kinetic_energy_and_motion": "Ga 68%, O 32%"}, {"frequency_cm-1": 309, "symmetry": "E2g", "allowed_in": "Raman", "gruneisen_parameter": 0.91, "slope_cm-1_per_GPa": 1.4, "kinetic_energy_and_motion": "Ga 51%, O 48%"}, {"frequency_cm-1": 318, "symmetry": "E1g", "allowed_in": "Raman", "gruneisen_parameter": 1.59, "slope_cm-1_per_GPa": 2.6, "kinetic_energy_and_motion": "Ga 70%, O 30%"}, {"frequency_cm-1": 320, "symmetry": "B2u", "allowed_in": "neither Raman nor infrared", "gruneisen_parameter": 1.06, "slope_cm-1_per_GPa": 1.7, "kinetic_energy_and_motion": "Ga 94%"}, {"frequency_cm-1": 323, "symmetry": "E1u", "allowed_in": "infrared", "gruneisen_parameter": 0.78, "slope_cm-1_per_GPa": 1.3, "kinetic_energy_and_motion": "O 70%, Ga 29%"}, {"frequency_cm-1": 327, "symmetry": "B1g", "allowed_in": "neither Raman nor infrared", "gruneisen_parameter": 1.15, "slope_cm-1_per_GPa": 1.9, "kinetic_energy_and_motion": "Ga 58%, O 42%"}, {"frequency_cm-1": 333, "symmetry": "A1g", "allowed_in": "Raman", "gruneisen_parameter": 1.24, "slope_cm-1_per_GPa": 2.1, "kinetic_energy_and_motion": "Ga 68%, O 32%"}, {"frequency_cm-1": 336, "symmetry": "A2u", "allowed_in": "infrared", "gruneisen_parameter": 1.0, "slope_cm-1_per_GPa": 1.7, "kinetic_energy_and_motion": "O 50%, Ga 49%"}, {"frequency_cm-1": 337, "symmetry": "A1u", "allowed_in": "neither Raman nor infrared", "gruneisen_parameter": 1.25, "slope_cm-1_per_GPa": 2.1, "kinetic_energy_and_motion": "O 100%"}, {"frequency_cm-1": 337, "symmetry": "B1u", "allowed_in": "neither Raman nor infrared", "gruneisen_parameter": 1.25, "slope_cm-1_per_GPa": 2.1, "kinetic_energy_and_motion": "O 100%"}, {"frequency_cm-1": 339, "symmetry": "E2g", "allowed_in": "Raman", "gruneisen_parameter": 1.42, "slope_cm-1_per_GPa": 2.5, "kinetic_energy_and_motion": "Ga 56%, O 43%"}, {"frequency_cm-1": 348, "symmetry": "E2u", "allowed_in": "neither Raman nor infrared", "gruneisen_parameter": 1.06, "slope_cm-1_per_GPa": 1.9, "kinetic_energy_and_motion": "Ga 95%"}, {"frequency_cm-1": 354, "symmetry": "E1u", "allowed_in": "infrared", "gruneisen_parameter": 1.2, "slope_cm-1_per_GPa": 2.2, "kinetic_energy_and_motion": "Ga 90%"}, {"frequency_cm-1": 360, "symmetry": "B2u", "allowed_in": "neither Raman nor infrared", "gruneisen_parameter": 0.94, "slope_cm-1_per_GPa": 1.7, "kinetic_energy_and_motion": "Ga 54%, O 46%"}, {"frequency_cm-1": 364, "symmetry": "A2u", "allowed_in": "infrared", "gruneisen_parameter": 1.33, "slope_cm-1_per_GPa": 2.5, "kinetic_energy_and_motion": "Ga 58%, O 42%"}, {"frequency_cm-1": 392, "symmetry": "E2u", "allowed_in": "neither Raman nor infrared", "gruneisen_parameter": 1.75, "slope_cm-1_per_GPa": 3.5, "kinetic_energy_and_motion": "O 98%"}, {"frequency_cm-1": 395, "symmetry": "E1g", "allowed_in": "Raman", "gruneisen_parameter": 1.71, "slope_cm-1_per_GPa": 3.4, "kinetic_energy_and_motion": "O 98%"}, {"frequency_cm-1": 420, "symmetry": "B1g", "allowed_in": "neither Raman nor infrared", "gruneisen_parameter": 0.87, "slope_cm-1_per_GPa": 1.9, "kinetic_energy_and_motion": "O 67%, Ga 33%"}, {"frequency_cm-1": 422, "symmetry": "E2g", "allowed_in": "Raman", "gruneisen_parameter": 1.19, "slope_cm-1_per_GPa": 2.5, "kinetic_energy_and_motion": "O 90%"}, {"frequency_cm-1": 423, "symmetry": "E1g", "allowed_in": "Raman", "gruneisen_parameter": 1.23, "slope_cm-1_per_GPa": 2.6, "kinetic_energy_and_motion": "O 90%"}, {"frequency_cm-1": 426, "symmetry": "A1g", "allowed_in": "Raman", "gruneisen_parameter": 0.91, "slope_cm-1_per_GPa": 2.0, "kinetic_energy_and_motion": "O 67%, Ga 33%"}, {"frequency_cm-1": 427, "symmetry": "B2u", "allowed_in": "neither Raman nor infrared", "gruneisen_parameter": 0.91, "slope_cm-1_per_GPa": 2.0, "kinetic_energy_and_motion": "O 52%, Ga 48%"}, {"frequency_cm-1": 437, "symmetry": "A2u", "allowed_in": "infrared", "gruneisen_parameter": 1.09, "slope_cm-1_per_GPa": 2.4, "kinetic_energy_and_motion": "O 57%, Ga 43%"}, {"frequency_cm-1": 442, "symmetry": "E1u", "allowed_in": "infrared", "gruneisen_parameter": 1.23, "slope_cm-1_per_GPa": 2.8, "kinetic_energy_and_motion": "O 95%; stretches Ga–O"}, {"frequency_cm-1": 447, "symmetry": "E2u", "allowed_in": "neither Raman nor infrared", "gruneisen_parameter": 1.26, "slope_cm-1_per_GPa": 2.9, "kinetic_energy_and_motion": "O 96%; stretches Ga–O"}, {"frequency_cm-1": 474, "symmetry": "E2g", "allowed_in": "Raman", "gruneisen_parameter": 1.24, "slope_cm-1_per_GPa": 3.0, "kinetic_energy_and_motion": "O 87%; stretches Ga–O"}, {"frequency_cm-1": 476, "symmetry": "E1g", "allowed_in": "Raman", "gruneisen_parameter": 1.23, "slope_cm-1_per_GPa": 3.0, "kinetic_energy_and_motion": "O 88%; stretches Ga–O"}, {"frequency_cm-1": 484, "symmetry": "A1g", "allowed_in": "Raman", "gruneisen_parameter": 1.57, "slope_cm-1_per_GPa": 3.9, "kinetic_energy_and_motion": "O 76%, Ga 24%; stretches Ga–O"}, {"frequency_cm-1": 487, "symmetry": "E1u", "allowed_in": "infrared", "gruneisen_parameter": 1.27, "slope_cm-1_per_GPa": 3.2, "kinetic_energy_and_motion": "O 92%; stretches Ga–O"}, {"frequency_cm-1": 488, "symmetry": "E2u", "allowed_in": "neither Raman nor infrared", "gruneisen_parameter": 1.26, "slope_cm-1_per_GPa": 3.1, "kinetic_energy_and_motion": "O 93%; stretches Ga–O"}, {"frequency_cm-1": 494, "symmetry": "B2u", "allowed_in": "neither Raman nor infrared", "gruneisen_parameter": 1.53, "slope_cm-1_per_GPa": 3.9, "kinetic_energy_and_motion": "O 87%; stretches Ga–O"}, {"frequency_cm-1": 495, "symmetry": "B1g", "allowed_in": "neither Raman nor infrared", "gruneisen_parameter": 1.49, "slope_cm-1_per_GPa": 3.8, "kinetic_energy_and_motion": "O 74%, Ga 26%; stretches Ga–O"}, {"frequency_cm-1": 501, "symmetry": "E1g", "allowed_in": "Raman", "gruneisen_parameter": 1.08, "slope_cm-1_per_GPa": 2.8, "kinetic_energy_and_motion": "O 88%; stretches Ga–O"}, {"frequency_cm-1": 502, "symmetry": "E2g", "allowed_in": "Raman", "gruneisen_parameter": 1.04, "slope_cm-1_per_GPa": 2.7, "kinetic_energy_and_motion": "O 87%; stretches Ga–O"}, {"frequency_cm-1": 505, "symmetry": "E2u", "allowed_in": "neither Raman nor infrared", "gruneisen_parameter": 1.14, "slope_cm-1_per_GPa": 2.9, "kinetic_energy_and_motion": "O 90%; stretches Ga–O"}, {"frequency_cm-1": 506, "symmetry": "E1u", "allowed_in": "infrared", "gruneisen_parameter": 1.11, "slope_cm-1_per_GPa": 2.9, "kinetic_energy_and_motion": "O 90%; stretches Ga–O"}, {"frequency_cm-1": 515, "symmetry": "A2u", "allowed_in": "infrared", "gruneisen_parameter": 1.52, "slope_cm-1_per_GPa": 4.0, "kinetic_energy_and_motion": "O 87%; stretches Ga–O"}, {"frequency_cm-1": 541, "symmetry": "B1g", "allowed_in": "neither Raman nor infrared", "gruneisen_parameter": 1.38, "slope_cm-1_per_GPa": 3.8, "kinetic_energy_and_motion": "O 85%; stretches Ga–O"}, {"frequency_cm-1": 553, "symmetry": "B2u", "allowed_in": "neither Raman nor infrared", "gruneisen_parameter": 1.23, "slope_cm-1_per_GPa": 3.5, "kinetic_energy_and_motion": "O 89%; stretches Ga–O"}, {"frequency_cm-1": 553, "symmetry": "B2g", "allowed_in": "neither Raman nor infrared", "gruneisen_parameter": 1.56, "slope_cm-1_per_GPa": 4.4, "kinetic_energy_and_motion": "O 91%; stretches Ga–O"}, {"frequency_cm-1": 553, "symmetry": "A1u", "allowed_in": "neither Raman nor infrared", "gruneisen_parameter": 1.56, "slope_cm-1_per_GPa": 4.4, "kinetic_energy_and_motion": "O 91%; stretches Ga–O"}, {"frequency_cm-1": 554, "symmetry": "A2g", "allowed_in": "neither Raman nor infrared", "gruneisen_parameter": 1.56, "slope_cm-1_per_GPa": 4.4, "kinetic_energy_and_motion": "O 91%; stretches Ga–O"}, {"frequency_cm-1": 554, "symmetry": "B1u", "allowed_in": "neither Raman nor infrared", "gruneisen_parameter": 1.56, "slope_cm-1_per_GPa": 4.4, "kinetic_energy_and_motion": "O 91%; stretches Ga–O"}, {"frequency_cm-1": 555, "symmetry": "A2u", "allowed_in": "infrared", "gruneisen_parameter": 1.27, "slope_cm-1_per_GPa": 3.6, "kinetic_energy_and_motion": "O 89%; stretches Ga–O"}, {"frequency_cm-1": 557, "symmetry": "A1g", "allowed_in": "Raman", "gruneisen_parameter": 1.21, "slope_cm-1_per_GPa": 3.4, "kinetic_energy_and_motion": "O 96%; stretches Ga–O"}, {"frequency_cm-1": 560, "symmetry": "B1g", "allowed_in": "neither Raman nor infrared", "gruneisen_parameter": 1.22, "slope_cm-1_per_GPa": 3.5, "kinetic_energy_and_motion": "O 96%; stretches Ga–O"}, {"frequency_cm-1": 580, "symmetry": "E2g", "allowed_in": "Raman", "gruneisen_parameter": 1.69, "slope_cm-1_per_GPa": 5.0, "kinetic_energy_and_motion": "O 94%; stretches Ga–O"}, {"frequency_cm-1": 581, "symmetry": "E1g", "allowed_in": "Raman", "gruneisen_parameter": 1.58, "slope_cm-1_per_GPa": 4.7, "kinetic_energy_and_motion": "O 95%; stretches Ga–O"}, {"frequency_cm-1": 583, "symmetry": "E1u", "allowed_in": "infrared", "gruneisen_parameter": 1.84, "slope_cm-1_per_GPa": 5.5, "kinetic_energy_and_motion": "O 89%; stretches Ga–O"}, {"frequency_cm-1": 586, "symmetry": "E2u", "allowed_in": "neither Raman nor infrared", "gruneisen_parameter": 1.64, "slope_cm-1_per_GPa": 4.9, "kinetic_energy_and_motion": "O 92%; stretches Ga–O"}, {"frequency_cm-1": 586, "symmetry": "E2g", "allowed_in": "Raman", "gruneisen_parameter": 1.87, "slope_cm-1_per_GPa": 5.6, "kinetic_energy_and_motion": "O 89%; stretches Ga–O"}, {"frequency_cm-1": 589, "symmetry": "E1u", "allowed_in": "infrared", "gruneisen_parameter": 1.76, "slope_cm-1_per_GPa": 5.3, "kinetic_energy_and_motion": "O 91%; stretches Ga–O"}, {"frequency_cm-1": 604, "symmetry": "E1g", "allowed_in": "Raman", "gruneisen_parameter": 1.67, "slope_cm-1_per_GPa": 5.1, "kinetic_energy_and_motion": "O 93%; stretches Ga–O"}, {"frequency_cm-1": 606, "symmetry": "E2u", "allowed_in": "neither Raman nor infrared", "gruneisen_parameter": 1.63, "slope_cm-1_per_GPa": 5.0, "kinetic_energy_and_motion": "O 94%; stretches Ga–O"}, {"frequency_cm-1": 629, "symmetry": "E2g", "allowed_in": "Raman", "gruneisen_parameter": 1.86, "slope_cm-1_per_GPa": 6.0, "kinetic_energy_and_motion": "O 91%; stretches Ga–O"}, {"frequency_cm-1": 629, "symmetry": "E1u", "allowed_in": "infrared", "gruneisen_parameter": 1.84, "slope_cm-1_per_GPa": 5.9, "kinetic_energy_and_motion": "O 91%; stretches Ga–O"}, {"frequency_cm-1": 632, "symmetry": "A2u", "allowed_in": "infrared", "gruneisen_parameter": 1.48, "slope_cm-1_per_GPa": 4.8, "kinetic_energy_and_motion": "O 87%; stretches Ga–O"}, {"frequency_cm-1": 662, "symmetry": "B1g", "allowed_in": "neither Raman nor infrared", "gruneisen_parameter": 1.28, "slope_cm-1_per_GPa": 4.3, "kinetic_energy_and_motion": "O 91%; stretches Ga–O"}, {"frequency_cm-1": 662, "symmetry": "A1g", "allowed_in": "Raman", "gruneisen_parameter": 1.28, "slope_cm-1_per_GPa": 4.3, "kinetic_energy_and_motion": "O 91%; stretches Ga–O"}, {"frequency_cm-1": 667, "symmetry": "E1u", "allowed_in": "infrared", "gruneisen_parameter": 1.2, "slope_cm-1_per_GPa": 4.1, "kinetic_energy_and_motion": "O 97%; stretches Ga–O"}, {"frequency_cm-1": 667, "symmetry": "E2g", "allowed_in": "Raman", "gruneisen_parameter": 1.19, "slope_cm-1_per_GPa": 4.1, "kinetic_energy_and_motion": "O 97%; stretches Ga–O"}, {"frequency_cm-1": 669, "symmetry": "E2u", "allowed_in": "neither Raman nor infrared", "gruneisen_parameter": 1.21, "slope_cm-1_per_GPa": 4.1, "kinetic_energy_and_motion": "O 97%; stretches Ga–O"}, {"frequency_cm-1": 669, "symmetry": "E1g", "allowed_in": "Raman", "gruneisen_parameter": 1.21, "slope_cm-1_per_GPa": 4.1, "kinetic_energy_and_motion": "O 98%; stretches Ga–O"}, {"frequency_cm-1": 705, "symmetry": "B2u", "allowed_in": "neither Raman nor infrared", "gruneisen_parameter": 1.27, "slope_cm-1_per_GPa": 4.6, "kinetic_energy_and_motion": "O 84%, Ga 16%; stretches Ga–O"}, {"frequency_cm-1": 715, "symmetry": "A2u", "allowed_in": "infrared", "gruneisen_parameter": 1.33, "slope_cm-1_per_GPa": 4.8, "kinetic_energy_and_motion": "O 99%; stretches Ga–O"}, {"frequency_cm-1": 716, "symmetry": "B2u", "allowed_in": "neither Raman nor infrared", "gruneisen_parameter": 1.32, "slope_cm-1_per_GPa": 4.8, "kinetic_energy_and_motion": "O 97%; stretches Ga–O"}, {"frequency_cm-1": 730, "symmetry": "A1g", "allowed_in": "Raman", "gruneisen_parameter": 1.28, "slope_cm-1_per_GPa": 4.8, "kinetic_energy_and_motion": "O 98%; stretches Ga–O"}, {"frequency_cm-1": 730, "symmetry": "B1g", "allowed_in": "neither Raman nor infrared", "gruneisen_parameter": 1.28, "slope_cm-1_per_GPa": 4.8, "kinetic_energy_and_motion": "O 99%; stretches Ga–O"}, {"frequency_cm-1": 739, "symmetry": "A1g", "allowed_in": "Raman", "gruneisen_parameter": 1.47, "slope_cm-1_per_GPa": 5.6, "kinetic_energy_and_motion": "O 96%; stretches Ga–O"}, {"frequency_cm-1": 740, "symmetry": "B2u", "allowed_in": "neither Raman nor infrared", "gruneisen_parameter": 1.48, "slope_cm-1_per_GPa": 5.6, "kinetic_energy_and_motion": "O 96%; stretches Ga–O"}, {"frequency_cm-1": 747, "symmetry": "A2u", "allowed_in": "infrared", "gruneisen_parameter": 1.34, "slope_cm-1_per_GPa": 5.1, "kinetic_energy_and_motion": "O 96%; stretches Ga–O"}, {"frequency_cm-1": 753, "symmetry": "B1g", "allowed_in": "neither Raman nor infrared", "gruneisen_parameter": 1.33, "slope_cm-1_per_GPa": 5.1, "kinetic_energy_and_motion": "O 95%; stretches Ga–O"}, {"frequency_cm-1": 771, "symmetry": "B2u", "allowed_in": "neither Raman nor infrared", "gruneisen_parameter": 1.5, "slope_cm-1_per_GPa": 5.9, "kinetic_energy_and_motion": "O 98%; stretches Ga–O"}, {"frequency_cm-1": 771, "symmetry": "A1g", "allowed_in": "Raman", "gruneisen_parameter": 1.5, "slope_cm-1_per_GPa": 5.9, "kinetic_energy_and_motion": "O 98%; stretches Ga–O"}], "bulk_modulus_GPa": 196, "percent_change_of_axes_for_1_percent_of_volume": {"a": 0.28, "c": 0.44}}, "structure": {"cell": {"a": 5.799, "c": 22.778}, "sites": [["Sr", "2c", "1/3", "2/3", 0.25], ["Ga", "2a", 0, 0, 0], ["Ga", "2b", 0, 0, 0.25], ["Ga", "4f", "1/3", "2/3", 0.5273], ["Ga", "4f", "1/3", "2/3", 0.69], ["Ga", "12k", 0.1681, 0.3362, 0.1095], ["O", "4e", 0, 0, 0.1501], ["O", "4f", "1/3", "2/3", 0.0553], ["O", "6h", 0.8177, 0.6354, 0.25], ["O", "12k", 0.1554, 0.3108, 0.5526], ["O", "12k", 0.4955, 0.991, 0.1502]], "relaxed_in": "r²SCAN", "starting_structure": "a calculated one from the Materials Cloud three-dimensional crystals database, as copied in the data set Massive Atomic Diversity"}, "ground_state": {"method": "r²SCAN", "program": "dft", "energy_above_hull_meV_per_atom": 0, "magnetic_order": "none"}, "notes_on_the_results": {"notes": ["The line at 13 cm⁻¹ would turn imaginary within the range of volume, so its slope holds only close to the relaxed crystal.", "The lowest frequency is too near zero to tell whether the crystal would distort, since for such a vibration a real one under 60 cm⁻¹ can't be told from an imaginary one.", "Its harmonic spectrum, by frozen waves, has a mode of 54i cm⁻¹ at M, so the crystal may distort at 0 K, and all of this is for the undistorted structure."]}, "run_times": {"this_property": ["r²SCAN relaxation in a fixed cell, 5 runs (64 atoms, 98 k-points): from 26 s (1 step) to 71 s (5 steps) on 16 vCPUs (AMD EPYC), summing to 4.0 min.", "r²SCAN DFPT Γ-point phonons with their ground state, 3 runs (64 atoms, 50 k-points): 6.3 to 6.5 min each on 16 vCPUs (AMD EPYC), summing to 19 min.", "Together these used 6.2 vCPU-hours."]}}